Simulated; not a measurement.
{"formula": "Mn3Sn", "space_group": "P6_3/mmc", "property": "the elastic constants, and the bulk, shear and Young's moduli", "method": {"name": "small strains, starting from the crystal as relaxed in PBE", "program": "our DFT code", "run_in": "PBE", "as_run": ["Our DFT code strained the relaxed crystal, in PBE."], "in_general": "The cell is strained slightly along each independent direction, its atoms are relaxed, and the elastic constants are read from the stresses, in the ground state's own method and magnetic order. The moduli are Hill's means for a dense polycrystal at 0 K. They say how a perfect crystal gives at first, and nothing of when it yields or breaks. Our DFT code, VASP or ABINIT gives the forces and stresses, and our own scripts fit the constants to them. Outside our DFT code they also relax the atoms, and they correct VASP's stress for its cutoff.", "caveats": ["Real crystals have a little extra Mn on the Sn sites. This is the ideal Mn₃Sn."]}, "notes": ["Our DFT code strained the relaxed crystal, in PBE."], "structure": {"cell": {"a": 5.494, "c": 4.391}, "sites": [["Mn", "6h", 0.8453, 0.6906, 0.25], ["Sn", "2c", "1/3", "2/3", 0.25]], "relaxed_in": "PBE", "starting_structure": "a measured one from the Crystallography Open Database"}, "values": {"bulk_modulus_in_GPa": 110, "shear_modulus_in_GPa": 54, "Young's_modulus_in_GPa": 140}, "notes_on_the_results": {"notes": ["Elastic constants in GPa (atoms relaxed under strains of about 2%, x along a and y in the plane of a and b, averaged over magnetic domains): C₁₁ = 210, C₁₂ = 77.1, C₁₃ = 49.1, C₃₃ = 217, C₄₄ = 34.6.", "A polycrystal, by Hill's mean: bulk modulus 110 GPa, shear modulus 54.2 GPa, Young's modulus 140 GPa, Poisson's ratio 0.29."]}, "run_times": {"this_calculation": ["Our DFT code, PBE relaxation in a fixed cell for the elastic constants, 7 runs (16 atoms, 858 k-points, spin-polarised): from 4.0 min (2 steps) to 17 min (6 steps) on 16 vCPUs, summing to 77 min."]}}